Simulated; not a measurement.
{"material": "amorphous Ge₃₀Sb₁₆As₈Te₄₆", "family": "selector and phase-change alloys", "design": {"base": "Te", "second": "As", "second_percent": 8, "third": "Sb", "third_percent": 16, "fourth": "Ge", "fourth_percent": 30}, "nominal_atomic_percent": {"As": 8.0, "Ge": 30.0, "Sb": 16.0, "Te": 46.0}, "method": "One cell of this glass, which learned potentials quenched from the melt and DFT then relaxed. One cell's values scatter about the glass's. The melts were cooled under a load, which was chosen to bring six trial glasses near their measured densities. So fast a quench leaves more disorder than a real glass has, and the composition may really crystallise or unmix. VASP then calculated the cells in r²SCAN+rVV10 at one k-point, without spin. A cell counts as relaxed if no force is over 0.15 eV/Å. A learned potential proposes how the ions follow a strain or a field, and directions in which it slides are pinned. That can leave one cell's modulus a fifth too high. The moduli are Voigt's averages, an upper bound. Neighbours are counted within 0.4 Å of the sum of their covalent radii but not across four-membered rings, and their means are over the atoms. The mean bond length averages each kind of bond's median. The formation energy is from the elements' crystals and molecules, whose runs had their own cutoff and k-meshes, with no correction. The electrons' responses are plain r²SCAN's. The spectrum is of independent electrons on a finer mesh, with the empty bands raised by HSE06's shift. Tauc's line is fitted where α is 100,000 to 400,000 per cm. The index is at 1550 nm, from that spectrum alone. The index leaves out the defects' absorption, below the Tauc gap or under 0.25 eV in r²SCAN. A nearly gapless cell's index can be a fifth from the others'.", "check_against_measurements": {"summary": "Against measurements on chalcogenide films and glasses, this method's mean error, and its root-mean-square error in a change, were: density 3% low and 4% (32 cases, and 1 with no value); Young's modulus 14% low and 20% (32 cases); index 7% high and 11% (18 cases); dielectric constant κ 4% high and 24% (8 cases, and 2 with no value); Tauc gap 22% low and 29% (27 cases). Over amorphous materials of all sorts, they were 1% high and 2% for 50 bond lengths, and 1% high and 13% for 53 coordination numbers. Between like materials the Tauc gap did no better than predicting no change. There were too few cases to judge dielectric constant κ. No formation energy or thermal conductivity was compared.", "properties": {"density": {"bar": "met", "least_change_taken_as_resolved": "10%"}, "Young's modulus": {"bar": "missed, with an error in a change of 20%, against a bar of 13% and 44% for predicting no change", "least_change_taken_as_resolved": "22%"}, "refractive index": {"bar": "missed, with an error in a change of 11%, against a bar of 3.5% and 22% for predicting no change", "least_change_taken_as_resolved": "13%"}, "mean bond length": {"bar": "missed, with an error in a change of 2.7% among films, against a bar of 2% and 22% for predicting no change", "least_change_taken_as_resolved": "4%"}, "mean coordination number": {"bar": "missed, with an error in a change of 13% (15% among films), against a bar of 10% and 69% for predicting no change", "least_change_taken_as_resolved": "17%"}}, "failed": {"Tauc gap, between like materials": "an error in a change of 29%, against a bar of 9% and 24% for predicting no change"}}, "atoms_in_the_cell": {"As": 8, "Ge": 30, "Sb": 16, "Te": 46}, "density_g_per_cm3": 5.553, "youngs_modulus_gpa": 23.803, "mean_coordination": 2.86, "mean_bond_length_angstrom": 2.718, "formation_energy_ev_per_atom": 0.057, "bulk_modulus_gpa": 19.628, "shear_modulus_gpa": 9.17, "failures": [], "structure_from_the_learned_potential": {"cubic_cell_side_angstrom": 14.55, "positions_angstrom": {"As": [[5.951, 2.232, 1.838], [6.253, 8.95, 2.736], [12.863, 8.115, 0.224], [3.664, 14.285, 6.566], [5.798, 8.144, 6.874], [0.483, 0.027, 4.681], [14.265, 5.841, 11.911], [4.712, 1.271, 4.912]], "Ge": [[2.727, 6.52, 9.549], [8.176, 7.679, 1.959], [13.249, 11.773, 6.071], [7.55, 3.399, 0.376], [3.575, 5.099, 13.207], [6.235, 11.17, 11.689], [7.083, 11.633, 8.105], [3.65, 13.741, 12.124], [2.031, 6.512, 11.879], [3.989, 8.597, 1.446], [8.822, 1.314, 9.586], [4.004, 4.774, 2.512], [12.182, 10.243, 1.452], [0.091, 5.153, 14.234], [10.273, 4.609, 8.379], [11.939, 14.133, 0.363], [9.77, 2.248, 11.864], [4.907, 1.176, 11.031], [13.034, 2.221, 9.735], [8.555, 7.45, 12.072], [5.344, 12.989, 0.971], [9.174, 6.599, 5.731], [8.038, 5.143, 2.151], [14.334, 1.599, 12.815], [5.905, 13.826, 7.536], [8.181, 0.889, 2.514], [5.609, 7.451, 4.534], [4.927, 3.666, 11.715], [13.884, 12.556, 3.86], [11.376, 6.191, 2.603]], "Sb": [[10.97, 0.674, 4.398], [11.047, 6.134, 14.482], [0.7, 12.212, 14.09], [3.545, 3.897, 6.688], [0.54, 7.198, 1.337], [13.466, 1.947, 3.658], [1.203, 8.773, 6.769], [14.098, 0.539, 7.388], [8.414, 8.587, 7.455], [11.605, 13.745, 6.901], [2.844, 0.53, 3.087], [8.451, 12.653, 12.129], [11.476, 9.164, 8.468], [13.653, 8.598, 12.293], [6.557, 11.53, 4.15], [0.342, 10.917, 10.092]], "Te": [[3.145, 8.993, 8.974], [3.765, 12.19, 2.897], [3.086, 7.189, 3.808], [14.144, 8.196, 9.077], [4.37, 0.808, 0.298], [0.256, 10.611, 2.329], [0.797, 3.15, 10.755], [6.299, 4.885, 4.167], [10.081, 8.312, 3.671], [10.073, 4.187, 3.551], [5.226, 6.532, 0.119], [9.101, 8.909, 14.427], [2.02, 8.825, 13.01], [9.1, 13.177, 9.417], [4.708, 11.102, 13.862], [0.054, 0.063, 0.932], [12.466, 11.692, 13.657], [0.988, 13.796, 11.483], [7.055, 0.509, 12.589], [8.854, 11.243, 6.004], [4.5, 12.29, 10.051], [11.627, 6.22, 6.859], [2.222, 3.372, 4.18], [6.305, 1.652, 8.756], [10.669, 8.997, 11.341], [13.769, 6.048, 3.579], [7.39, 4.313, 12.447], [2.1, 3.501, 0.075], [1.312, 5.469, 7.582], [6.961, 14.401, 5.12], [2.728, 1.601, 8.202], [13.488, 3.041, 6.264], [4.909, 5.128, 9.51], [12.748, 9.317, 5.618], [11.427, 4.291, 10.68], [9.674, 1.87, 0.382], [6.409, 8.706, 10.967], [4.823, 10.506, 6.255], [11.419, 12.913, 2.842], [7.902, 12.936, 1.441], [12.283, 11.783, 9.611], [8.097, 5.845, 8.867], [1.079, 11.694, 7.287], [12.639, 3.635, 0.155], [9.853, 2.233, 7.327], [12.024, 0.494, 11.65]]}}, "structure_relaxed_by_dft": {"cubic_cell_side_angstrom": 14.688, "positions_angstrom": {"As": [[5.898, 2.243, 1.891], [6.337, 9.072, 2.626], [12.896, 7.967, 0.081], [3.616, 14.47, 6.987], [5.881, 8.221, 6.822], [0.568, 0.184, 4.992], [14.478, 5.491, 11.966], [4.584, 1.27, 5.299]], "Ge": [[2.915, 6.438, 9.661], [8.316, 7.824, 1.945], [13.752, 12.09, 5.847], [7.615, 3.395, 0.501], [3.641, 4.979, 13.377], [6.368, 11.203, 11.801], [7.407, 11.632, 8.043], [3.63, 13.947, 12.141], [2.077, 6.266, 11.948], [4.065, 8.666, 1.36], [9.029, 1.298, 9.648], [3.954, 4.939, 2.556], [11.715, 9.935, 1.287], [0.094, 4.943, 14.348], [10.314, 4.84, 8.413], [12.248, 14.345, 0.719], [9.52, 2.076, 12.245], [5.223, 1.149, 11.295], [12.799, 2.258, 9.946], [8.634, 7.678, 11.97], [5.276, 13.133, 0.987], [9.258, 6.672, 5.64], [8.1, 5.256, 2.153], [14.539, 1.148, 12.902], [5.892, 13.831, 7.942], [8.08, 0.926, 2.696], [5.656, 7.63, 4.455], [5.116, 3.643, 11.879], [14.666, 12.805, 3.58], [11.471, 6.227, 2.624]], "Sb": [[11.245, 0.565, 4.535], [11.085, 5.944, 14.652], [0.078, 11.526, 14.128], [3.689, 3.958, 6.732], [0.517, 7.142, 1.175], [13.672, 1.991, 3.826], [1.3, 8.782, 6.933], [14.227, 0.949, 7.694], [8.472, 8.754, 7.357], [12.011, 13.897, 7.003], [2.703, 0.791, 3.393], [8.849, 12.294, 12.05], [11.876, 9.477, 8.495], [13.856, 9.061, 12.524], [6.435, 11.698, 4.154], [0.687, 11.218, 10.108]], "Te": [[3.224, 8.973, 9.152], [3.596, 12.473, 2.913], [3.121, 7.423, 3.777], [14.417, 8.358, 9.28], [4.482, 0.841, 0.219], [14.649, 10.268, 1.946], [0.524, 3.266, 10.794], [6.293, 5.045, 4.133], [10.205, 8.419, 3.749], [10.096, 4.282, 3.642], [5.247, 6.508, 0.136], [9.215, 9.075, 14.542], [1.948, 8.636, 12.96], [9.353, 13.217, 9.382], [4.842, 11.18, 13.987], [0.254, 14.398, 0.716], [11.964, 11.942, 13.989], [1.222, 14.218, 10.955], [7.32, 0.269, 12.691], [8.875, 11.619, 5.762], [4.614, 12.409, 10.147], [11.698, 6.405, 6.805], [2.168, 3.628, 4.325], [6.451, 1.597, 8.939], [10.19, 9.733, 11.26], [13.899, 6.091, 3.486], [7.553, 4.319, 12.71], [2.11, 3.331, 0.052], [1.434, 5.522, 7.696], [6.783, 14.523, 5.154], [2.803, 1.824, 8.443], [13.451, 3.289, 6.328], [5.162, 5.122, 9.662], [12.906, 9.609, 5.779], [11.313, 4.4, 10.759], [9.749, 1.921, 0.478], [6.182, 8.677, 11.289], [4.836, 10.567, 6.339], [11.925, 12.937, 3.098], [7.855, 13.153, 1.565], [12.707, 11.984, 9.732], [8.383, 6.432, 9.167], [1.316, 11.768, 7.31], [12.668, 3.569, 0.195], [9.634, 2.538, 7.285], [12.07, 0.422, 11.823]]}}, "run_times": ["melt and quench on a learned NEP in LAMMPS, and an anneal on PET-MAD-S 1.6, 6 runs (100 atoms): 952 to 1,288 s each on 4 vCPUs (Intel Xeon).", "r²SCAN+rVV10 relaxation in VASP, 6 runs (100 atoms): 384 to 2,692 s each on 16 vCPUs (AMD EPYC, Intel Xeon).", "r²SCAN response to a field in VASP, with no result, 2 runs: 97 to 98 s each on 16 vCPUs (AMD EPYC).", "r²SCAN+rVV10 elastic constants in VASP, 6 runs (100 atoms): 564 to 1,400 s each on 16 vCPUs (AMD EPYC, Intel Xeon).", "HSE06 levels in VASP, 4 runs (100 atoms): 175 to 285 s each on 16 vCPUs (AMD EPYC, Intel Xeon).", "r²SCAN optical spectrum in VASP, 4 runs (100 atoms): 346 to 753 s each on 16 vCPUs (AMD EPYC, Intel Xeon).", "r²SCAN response to a field in VASP, 2 runs (100 atoms): 1,489 to 4,175 s each on 16 vCPUs (AMD EPYC, Intel Xeon).", "r²SCAN+rVV10 force constants in VASP, 2 runs (100 atoms): 583 to 1,769 s each on 16 vCPUs (AMD EPYC, Intel Xeon)."]}